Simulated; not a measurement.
{"formula": "Li2BaCl4", "space_group": "I-42d", "property": "refractive index and optical absorption", "method": {"name": "r²SCAN+rVV10 by independent particles, moved to HSE06's gap, without excitons, local fields, phonons or spin–orbit coupling", "program": "dft", "known_error": "In our tests on 54 crystals with direct gaps over 1.2 eV, it missed the refractive index measured below the gap by 3% on average, while Abbe numbers were about a quarter too high, and absorption near the edge was often only half the measured."}, "notes": ["The onsets rest on HSE06's gap, which is too narrow in such halides, and leave out excitons, which lower a real edge and so take back part of that error. In our tests on five, that gap lay from 1.5 eV under the measured edge of absorption to 0.3 above it.", "The remaining notes are on the crystal's structure and ground state.", "The gap of a halide in r²SCAN+rVV10 is typically 25 to 35% too narrow, by our tests."], "structure": {"cell": {"a": 9.557, "c": 7.676}, "sites": [["Li", "8d", 0.4378, 0.25, 0.125], ["Ba", "4a", 0, 0, 0], ["Cl", "16e", 0.0422, 0.6929, 0.9036]], "relaxed_in": "r²SCAN+rVV10", "starting_structure": "a calculated one from the Alexandria database"}, "values": {"refractive_index_at_long_wavelengths": 1.67, "electronic_permittivity": 2.77, "refractive_index_at_589_nm": 1.69, "refractive_index_at_589_nm_by_polarisation": {"across c": 1.69, "along c": 1.68}, "birefringence_at_long_wavelengths": 0.005, "birefringence_at_589_nm": 0.006, "abbe_number": 48, "onset_of_direct_absorption_at_1_per_μm_eV": 7.02, "onset_above_band_gap_eV": 0.09, "onset_of_direct_absorption_at_10_per_μm_eV": 7.58, "direct_absorption_at_589_nm_per_μm": 0, "efficiency_of_an_ideal_solar_cell_0.5_μm_thick_by_direct_absorption_percent": 0.0}, "ground_state": {"method": "r²SCAN+rVV10", "program": "dft", "energy_above_hull_meV_per_atom": 66, "magnetic_order": "none"}, "notes_on_the_results": {"notes": ["Every transition is moved up by 0.76 eV, which makes the least direct gap 6.93 eV, as in HSE06. That is also its band gap.", "The transition across r²SCAN+rVV10's least direct gap, at Γ, is allowed: its Kane energy 2|p|²/m is 1.90 eV, as a mean over polarisations (0.00 across c and 5.7 along c). Another strong transition lies only 0.10 eV higher, and isn't counted.", "Some polarisation reaches 1 per μm at 6.95 eV, and at 7.05 eV all of them do, a spread of 0.09 eV. By axis, it is first reached at 7.05 eV across c and 6.95 eV along c.", "Up to 14 eV, the mean ε₂, smoothed by 0.1 eV, has peaks of 5.2 at 8.9 eV and 3.6 at 11.6 eV."]}, "run_times": {"this_property": ["HSE06 single point with band energies (14 atoms, 3×3×3 k-mesh, bands at 4 k-points): 24 s on 16 vCPUs (Intel Xeon).", "r²SCAN+rVV10 single point with independent-particle optics (14 atoms, 45 k-points, 124 bands, k·p interpolation between the k-points): 64 s on 4 vCPUs (Intel Xeon).", "r²SCAN+rVV10 single point with independent-particle optics (14 atoms, 45 k-points, 1 k-point for the optics, 51 empty bands): 19 s on 4 vCPUs (AMD EPYC).", "Together these used 12 vCPU-minutes."]}}